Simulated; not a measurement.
{"formula": "NiCr2O4", "space_group": "Ima2", "property": "the elastic constants, and the bulk, shear and Young's moduli", "method": {"name": "small strains, starting from the crystal as relaxed in r²SCAN+U (U = 2.4 eV on Ni and 1 eV on Cr)", "program": "our DFT code", "run_in": "r²SCAN+U", "as_run": ["Our DFT code strained the relaxed crystal, in r²SCAN+U."], "by_quantity": ["elastic constant C₁₁, elastic constant C₁₂, elastic constant C₁₃, elastic constant C₃₃, elastic constant C₄₄, elastic constant C₆₆: r²SCAN+U; in the listed cell's axes, as a mean over any domains of the calculated Imma structure"], "in_general": "The cell is strained slightly along each independent direction, its atoms are relaxed, and the elastic constants are read from the stresses, in the ground state's own method and magnetic order. The moduli are Hill's means for a dense polycrystal at 0 K. They say how a perfect crystal gives at first, and nothing of when it yields or breaks. Our DFT code, VASP or ABINIT gives the forces and stresses, and our own scripts fit the constants to them. Outside our DFT code they also relax the atoms, and they correct VASP's stress for its cutoff."}, "notes": ["Our DFT code strained the relaxed crystal, in r²SCAN+U."], "values": {"bulk_modulus_in_GPa": 192, "shear_modulus_in_GPa": 65, "Young's_modulus_in_GPa": 175}, "structure": {"cell": {"a": 6.063, "b": 8.172, "c": 5.83}, "sites": [["Ni", "4b", 0.25, 0.1336, 0], ["Cr", "4a", 0, 0, 0.4994], ["Cr", "4b", 0.25, 0.7484, 0.2444], ["O", "4b", 0.25, 0.5045, 0.224], ["O", "4b", 0.25, 0.5085, 0.7734], ["O", "8c", 0.0291, 0.7428, 0.9958]], "relaxed_in": "r²SCAN+U (U = 2.4 eV on Ni and 1 eV on Cr)", "starting_structure": "a measured one from the Crystallography Open Database"}, "notes_on_the_results": {"notes": ["Elastic constants in GPa (atoms relaxed under strains of about 1%, x along a and y in the plane of a and b): C₁₁ = 352, C₁₂ = 171, C₁₃ = 133, C₂₂ = 227, C₂₃ = 139, C₃₃ = 298, C₄₄ = 84.8, C₅₅ = 49.3, C₆₆ = 59.3.", "A polycrystal, by Hill's mean: bulk modulus 192 GPa, shear modulus 64.8 GPa, Young's modulus 175 GPa, Poisson's ratio 0.35."]}, "run_times": {"this_calculation": ["Our DFT code, r²SCAN+U relaxation in a fixed cell for the elastic constants, 7 runs (28 atoms, 72 k-points, spin-polarised): from 20 s (1 step) to 84 s (5 steps) on 16 vCPUs (AMD EPYC), summing to 6.3 min."]}}